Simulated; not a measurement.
{"formula": "RhGa2Al", "space_group": "Cmcm", "property": "relaxed structure and formation energy", "method": {"name": "r²SCAN", "program": "dft", "known_error": "On alloys and other crystals with few anions or none in our tests, it missed measured formation enthalpies by 0.05 eV per atom and volumes by 1.5% on average. Its competing phases and elements may have used any of our builds. Put on one zero, their energies agreed within 0.13 meV per atom in nine of ten, but about one magnetic run in fifty ended in another state."}, "notes": ["A learned potential took the relaxation's first steps, and DFT finished it. No distortion of lower symmetry was looked for, except any that an order of spins or orbitals brings, so the crystal may be unstable against one.", "The hull is built from a list of measured and predicted phases of these elements, in the same method. Most of those were relaxed by a learned potential and then loosely by DFT, which in a few left the potential's cell as it was.", "In our tests the cohesive energies of 22 transition metals missed by 0.4 eV per atom on average, and a compound carries its elements' errors in proportion.", "The states at the Fermi level are averaged over about 0.1 eV.", "The formation energy is relative to fcc Rh, α-Ga and fcc Al.", "Our list of phases has no other structure of this formula, so none was compared."], "structure": {"cell": {"a": 3.128, "b": 9.219, "c": 8.386}, "sites": [["Rh", "4c", 0, 0.2371, 0.25], ["Ga", "8f", 0, 0.3655, 0.5345], ["Al", "4c", 0, 0.9572, 0.25]], "relaxed_in": "r²SCAN", "before_relaxation": {"source": "a calculated one from the Alexandria database", "space_group": "Cmcm", "cell": {"a": 3.231, "b": 9.219, "c": 8.434}, "sites": [["Rh", "4c", 0, 0.2357, 0.25], ["Ga", "8f", 0, 0.365, 0.5361], ["Al", "4c", 0, 0.9544, 0.25]]}}, "values": {"formation_energy_eV_per_atom": -0.515, "energy_above_hull_meV_per_atom": 69, "cohesive_energy_eV_per_atom": 4.19, "band_gap_eV": 0.0, "states_at_fermi_level_per_eV_per_atom": 0.28, "unenhanced_sommerfeld_coefficient_mJ_per_K2_per_mol_of_atoms": 0.65, "density_g_per_cm3": 7.4, "volume_Å3_per_atom": 15.12, "magnetic_order": "none", "dimensions_of_bonding": 3, "is_polar": false, "nearest_neighbours_Å": {"Ga–Ga": 2.55, "Rh–Al": 2.56}, "neighbours": {"Rh": "3 Al (2 at 2.56 and 1 at 2.58 Å), 6 Ga (4 at 2.57 and 2 at 2.66 Å) and 2 Rh at 3.13 Å", "Ga": "5 Ga (1 at 2.55, 2 at 2.71 and 2 at 3.13 Å), 3 Rh (2 at 2.57 and 1 at 2.66 Å) and 4 Al (2 at 2.90 and 2 at 2.98 Å)", "Al": "3 Rh (2 at 2.56 and 1 at 2.58 Å), 8 Ga (4 at 2.90 and 4 at 2.98 Å) and 2 Al at 3.13 Å"}, "lowest_mixture_of_other_formulas": [{"formula": "RhAl", "space_group": "Pm-3m", "share_of_atoms": 0.5, "formation_energy_eV_per_atom": -1.167, "structure_is_from": "the Materials Project"}, {"formula": "Ga", "share_of_atoms": 0.5}], "energy_above_that_mixture_meV_per_atom": 69}, "notes_on_the_results": {"notes": ["No moments survive from a start with parallel spins.", "Its electrons could fill whole bands, but these overlap the next by at least 0.99 eV."]}, "run_times": {"relaxation_and_ground_state": ["The learned potential PET-MAD, first guess at the structure, which DFT may not use (8 atoms): 15 s on 4 vCPUs (AMD EPYC).", "r²SCAN single point, 4 runs (8 atoms): from 7 s (288 k-points, light settings) to 16 s (800 k-points) on 4 vCPUs (AMD EPYC), summing to 45 s.", "r²SCAN relaxation, 2 runs (8 atoms): 11 s (288 k-points, 9 steps) and 14 s (800 k-points, 5 steps) on 16 vCPUs (AMD EPYC).", "r²SCAN single point with band energies (8 atoms, 432 k-points, bands at 318 k-points): 9 s on 16 vCPUs (AMD EPYC).", "Together these used 13 vCPU-minutes."]}}